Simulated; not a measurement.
{"formula": "FeTa3(PO4)6", "space_group": "R3", "property": "piezoelectric response", "method": {"name": "r²SCAN+U (U = 2.5 eV on Fe), from the Berry phases and stresses of strained cells, the Born charges and the vibrations at Γ, at 0 K, with those charges from Berry phases, and with the electronic permittivity in HSE06, in its magnetic order", "program": "dft", "known_error": "In our tests of r²SCAN on three crystals like wurtzite, d₃₃ was 2 to 20% from the measured one, and a soft crystal's coefficients, or those whose electrons' and atoms' parts largely cancel, can be much further off; none of those tests was on a magnet."}, "notes": ["Perturbation theory here doesn't take r²SCAN with spin, so the electronic permittivity, on which k² and g rest in part, is HSE06's. In our tests HSE06's electronic permittivity was 5% below the measured one in MnO, and 7 to 25% below PBEsol+U's in four oxides.", "The coefficients are the independent ones of one domain, in Voigt's notation, with x along a and y in the plane of a and b. e is for a held strain, and d for a free crystal. Both change sign in the inverted crystal.", "The values leave out spin–orbit coupling.", "The remaining notes are on the crystal's structure and ground state.", "In our tests on oxides, the gap in r²SCAN with a U missed measured ones by 0.5 eV on average, and was about as often too wide as too narrow.", "r²SCAN+U can choose the wrong magnetic order, or give one to a crystal that really has none."], "caution": "Some of these results are doubtful; see the notes after them.", "values": {"largest_longitudinal_e_C_per_m2": 0.08, "largest_longitudinal_d_pC_per_N": 1.8, "largest_shear_d_pC_per_N": 2.5, "size_of_hydrostatic_d_pC_per_N": 0.1, "largest_longitudinal_g_mV_m_per_N": 22.2, "largest_thickness_coupling_k2_percent": 0.1, "largest_shear_thickness_coupling_k2_percent": 0.1, "largest_clamped_film_e31f_C_per_m2": 0.1, "largest_harvesting_figure_GPa": 0.13, "e_C_per_m2": {"e11": 0.0, "e14": 0.05, "e15": 0.04, "e22": 0.05, "e31": 0.06, "e33": -0.04}, "d_pC_per_N": {"d11": 0.1, "d14": 0.9, "d15": 0.7, "d22": 0.4, "d31": 0.9, "d33": -1.9}, "elastic_constants_GPa": {"C11": 147, "C12": 29.0, "C13": 50.6, "C33": 70.4, "C44": 54.9, "C14": -11.7, "C15": -1.5}}, "structure": {"cell": {"a": 8.631, "c": 22.273}, "sites": [["Fe", "3a", 0, 0, 0.001], ["Ta", "3a", 0, 0, 0.2174], ["Ta", "3a", 0, 0, 0.5004], ["Ta", "3a", 0, 0, 0.7157], ["P", "9b", 0.0029, 0.2803, 0.1065], ["P", "9b", 0.0039, 0.717, 0.6092], ["O", "9b", 0.0119, 0.8229, 0.5525], ["O", "9b", 0.0169, 0.824, 0.2669], ["O", "9b", 0.0473, 0.2086, 0.7636], ["O", "9b", 0.0537, 0.21, 0.0534], ["O", "9b", 0.1512, 0.4749, 0.1185], ["O", "9b", 0.1756, 0.7179, 0.6171], ["O", "9b", 0.1614, 0.4717, 0.8309], ["O", "9b", 0.1753, 0.711, 0.3296]], "relaxed_in": "r²SCAN+U (U = 2.5 eV on Fe)", "starting_structure": "a guess, made by putting other elements into another crystal's structure, and relaxing or resizing it with learned potentials"}, "ground_state": {"method": "r²SCAN+U", "program": "dft", "energy_above_hull_meV_per_atom": 0, "magnetic_order": "ferromagnetic", "kind_of_order_is_decided_in_this_method": false}, "notes_on_the_results": {"notes": ["The longitudinal e is largest in size along (x, y, z) = (0.00, 0.92, 0.40), at +0.08 C/m². Of that, −0.01 comes from the electrons with the atoms held, and +0.09 from the atoms' shifts, to which the vibration at 950 cm⁻¹ (70% O and 30% P, by kinetic energy) gives +0.05.", "A plate's most nearly longitudinal thickness vibration has a coupling k² of up to 0.1%, with the plate's normal along (x, y, z) = (0.03, 0.92, 0.40). Along it, the static permittivity with the cell held is 9.7, and the stiffness against stretching is 163 GPa. A shear thickness vibration's k² is up to 0.1%, with the normal along (x, y, z) = (−0.06, 0.54, 0.84). Its motion is along (x, y, z) = (0.14, −0.61, 0.78), with an e of 0.05 C/m² in size and a stiffness at zero field of 25.9 GPa. The static permittivity along that normal is 9.5.", "In a film that its substrate holds in the plane, the transverse coefficient e₃₁,f, which is the charge on its faces for a stretch in the plane, is up to 0.10 C/m² in size, with the film's normal along (x, y, z) = (0.00, −0.43, 0.90). With that normal, e₃₁,f is +0.10 C/m² for a stretch along (x, y, z) = (0.99, 0.12, 0.06), against +0.02 for one across that. Of the +0.10, +0.03 comes from the electrons with the atoms held, and +0.07 from the atoms' shifts, to which the vibration at 1167 cm⁻¹ (66% O and 34% P, by kinetic energy) gives +0.19. The harvesting figure e₃₁,f²/ε is up to 0.13 GPa, with the normal along (x, y, z) = (0.00, −0.43, 0.90), where the film's relative permittivity is 9.5.", "In size, the largest longitudinal d is 1.8 pC/N, along c. The largest voltage coefficient g of a plate with electrodes on its faces, which is d over the free crystal's permittivity, both along its normal, is 22.2 mV m/N, along c. The largest shear coefficient of any cut is 2.5 pC/N in size, with the field along (x, y, z) = (0.00, 0.58, 0.82), and the shear in a plane that contains the field. The hydrostatic coefficient, which is the polarisation that an equal pressure on all sides gives, is 0.1 pC/N in size. For a field along the polar axis, in whichever sense gives the larger result, the least of the three principal strain coefficients is −0.9 pC/N.", "No total e here reaches 0.1 C/m², and two programs' values can differ by 0.02 C/m², so e and the figures that follow from it are rough.", "For comparison, the crystal was relaxed again and calculated wholly in PBEsol, with a U of 3.5 eV on Fe. Its volume there is 1.0% larger. Its gap on the k-mesh is then 2.69 eV. That gives a largest longitudinal e of 0.09 C/m² and d of 1.5 pC/N. That relaxation, and any run in PBEsol with phonons or Berry phases, count in this record's times, but not in its values.", "The remaining notes are on the crystal's structure and ground state.", "The magnetic order is undecided, since the lowest states are too close to rank with confidence. The spins lie 8.6 Å or more apart and hardly couple, so they would be paramagnetic at all but the lowest temperatures."]}, "run_times": {"this_property": ["r²SCAN+U finite-difference Γ-point phonons with their ground state (34 atoms, 25 k-points, spin-polarised): 25 min on 16 vCPUs (Intel Xeon).", "r²SCAN+U single point with Berry-phase polarisation, 74 runs (34 atoms, 3×3×3 k-mesh, spin-polarised): 15 s to 2.5 min each on 16 vCPUs, summing to 48 min.", "HSE06 single point (34 atoms, 9 k-points, spin-polarised): 1.7 min on 16 vCPUs (Intel Xeon).", "HSE06 DFPT permittivity and Born charges with their ground state (34 atoms, 9 k-points, further k-points of its own for the field's response, spin-polarised): 6.2 min on 32 vCPUs (Intel Xeon).", "PBEsol+U single point (34 atoms, 25 k-points, spin-polarised): 33 s on 4 vCPUs (Intel Xeon).", "PBEsol+U single point (34 atoms, 98 k-points, spin-polarised): 65 s on 16 vCPUs (Intel Xeon).", "PBEsol+U relaxation (34 atoms, 25 k-points, spin-polarised, 6 steps): 38 s on 16 vCPUs (Intel Xeon).", "PBEsol+U single point with band energies, 2 runs (34 atoms, 98 k-points, spin-polarised): 71 s (bands at 44 k-points) and 1.8 min (bands at 50 k-points) on 16 vCPUs (Intel Xeon).", "PBEsol+U DFPT Γ-point phonons, permittivity and Born charges with their ground state (34 atoms, 50 k-points, further k-points of its own for the field's response, spin-polarised): 8.5 min on 16 vCPUs (Intel Xeon).", "PBEsol+U single point with Berry-phase polarisation (34 atoms, 3×3×3 k-mesh, spin-polarised): 56 s on 4 vCPUs (Intel Xeon).", "PBEsol+U single point with Berry-phase polarisation, 4 runs (34 atoms, 3×3×3 k-mesh, spin-polarised): 13 to 30 s each on 16 vCPUs, summing to 96 s.", "Together these used 27 vCPU-hours."]}}